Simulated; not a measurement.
{"formula": "Sr2B5O9(OH)", "space_group": "P2_1/c", "property": "spin–orbit splittings at the band edges", "method": {"name": "r²SCAN with spin–orbit coupling", "program": "dft", "known_error": "In our tests on 11 semiconductors with no atom heavier than tellurium, r²SCAN's split-off energies were typically 5% under the measured ones (in Carrier and Wei, arXiv:cond-mat/0403409), while its gaps are usually too narrow, and its spin splittings have had only one test against measurement (Sakano et al., arXiv:1205.3005)."}, "notes": ["The bands, and so the gap, were made self-consistent with spin–orbit coupling, with no atom moved.", "The crystal has an inversion, which with time reversal keeps every level twofold, so no band's spins are split.", "Coordinates of k are in the reciprocal axes of the conventional cell.", "The remaining notes are on the crystal's structure and ground state.", "The gap in r²SCAN is typically 20 to 30% too narrow, by our tests."], "structure": {"cell": {"a": 6.493, "b": 8.415, "c": 14.206, "beta": 94.39}, "sites": [["Sr", "4e", 0.0211, 0.1581, 0.1087], ["Sr", "4e", 0.4517, 0.5018, 0.2262], ["H", "4e", 0.0863, 0.5135, 0.0634], ["B", "4e", 0.0342, 0.659, 0.6849], ["B", "4e", 0.0732, 0.0548, 0.3202], ["B", "4e", 0.3061, 0.2242, 0.8931], ["B", "4e", 0.3138, 0.6844, 0.5658], ["B", "4e", 0.4595, 0.2042, 0.0623], ["O", "4e", 0.0601, 0.6822, 0.2211], ["O", "4e", 0.0629, 0.045, 0.6198], ["O", "4e", 0.1192, 0.6474, 0.5854], ["O", "4e", 0.1459, 0.5445, 0.7447], ["O", "4e", 0.1823, 0.113, 0.8344], ["O", "4e", 0.2538, 0.1119, 0.3758], ["O", "4e", 0.298, 0.1852, 0.9947], ["O", "4e", 0.3409, 0.7083, 0.4706], ["O", "4e", 0.4303, 0.2132, 0.1537], ["O", "4e", 0.473, 0.7005, 0.6326]], "relaxed_in": "r²SCAN", "starting_structure": "a measured one from the Crystallography Open Database"}, "values": {"r²SCAN_gap_without_the_coupling_eV": 5.42, "r²SCAN_gap_with_the_coupling_eV": 5.42, "valence_top_at": "near k = (0.42, 0, 0)", "conduction_bottom_at": "Γ", "valence_spin_splitting_meV": 0, "valence_spin_splitting_coefficient_α_eV_Å": 0, "conduction_spin_splitting_meV": 0, "conduction_spin_splitting_coefficient_α_eV_Å": 0}, "ground_state": {"method": "r²SCAN", "program": "dft", "energy_above_hull_meV_per_atom": 0, "magnetic_order": "none"}, "notes_on_the_results": {"notes": ["Without the coupling, neither edge is a threefold level that lies clear of the other bands, so no split-off energy is given."]}, "run_times": {"this_property": ["r²SCAN+SOC single point with band energies (72 atoms, 12 k-points, with a search for the band edges over many further k-points): 49 s on 16 vCPUs (AMD EPYC)."]}}